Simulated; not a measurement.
{"formula": "NaMg2AlTe4", "space_group": "Pmn2_1", "property": "electric field gradients and quadrupole couplings", "method": {"name": "r²SCAN+rVV10", "program": "dft", "known_error": "In our tests on 74 crystals, 83 quadrupole couplings of various elements lay typically 10% from the measured ones, and within 25% four times in five, though small ones can be far off."}, "notes": ["The gradients are for atoms at rest. Vzz is the tensor's principal value of largest size. A coupling is the size of eQVzz/h, for the isotope's tabulated quadrupole moment Q (Stone, IAEA, INDC(NDS)-0833, 2021). A site's number counts its element's sites in the structure's order.", "Spin–orbit coupling is left out, which can move the gradients at and beside Te. In our tests it moved some heavy elements' by next to nothing, and Bi's in Bi₂Se₃ by over half.", "The remaining notes are on the crystal's structure and ground state.", "The gap in r²SCAN+rVV10 is typically 20 to 30% too narrow, by our tests.", "With spin–orbit coupling a gap in r²SCAN+rVV10 is usually too narrow, so it needn't be nearer the real one than the gap without."], "caution": "Some of these results are doubtful; see the notes after them.", "structure": {"cell": {"a": 9.475, "b": 7.705, "c": 7.4}, "sites": [["Na", "2a", 0, 0.1589, 0], ["Mg", "4b", 0.2459, 0.33, 0.4913], ["Al", "2a", 0, 0.8199, 0.4901], ["Te", "2a", 0, 0.1479, 0.5872], ["Te", "2a", 0, 0.7891, 0.1376], ["Te", "4b", 0.2268, 0.6709, 0.6151]], "relaxed_in": "r²SCAN+rVV10", "starting_structure": "a calculated one from the Alexandria database"}, "values": {"sites": {"Na": {"Vzz_1e21_V_per_m2": -0.27, "asymmetry": 0.88, "isotope": "23Na", "quadrupole_coupling_size_MHz": 0.673, "highest_NQR_line_MHz": 0.377}, "Mg": {"Vzz_1e21_V_per_m2": 0.34, "asymmetry": 0.45, "isotope": "25Mg", "quadrupole_coupling_size_MHz": 1.62, "highest_NQR_line_MHz": 0.468}, "Al": {"Vzz_1e21_V_per_m2": -0.098, "asymmetry": 0.75, "Vzz_axis": "along a", "isotope": "27Al", "quadrupole_coupling_size_MHz": 0.349, "highest_NQR_line_MHz": 0.096}, "Te1": {"Vzz_1e21_V_per_m2": 20.8, "asymmetry": 0.97}, "Te2": {"Vzz_1e21_V_per_m2": -23.1, "asymmetry": 0.88}, "Te3": {"Vzz_1e21_V_per_m2": 20.7, "asymmetry": 0.79}}}, "ground_state": {"method": "r²SCAN+rVV10", "program": "dft", "energy_above_hull_meV_per_atom": 18, "magnetic_order": "none"}, "notes_on_the_results": {"notes": ["By Löwdin's projections, Al's p orbital along the axis of Vzz holds 0.60 electrons, and the two across it 0.61 each on average. These counts move charge from anions to cations, so they compare only between sites with like neighbours, and to about 0.03 electron. In our tests an imbalance of under 0.2 electron followed the gradient poorly.", "Where the asymmetry is near 1, Vzz's sign and axis say little."]}, "run_times": {"this_property": ["r²SCAN+rVV10 single point with electric field gradients (16 atoms, 72 k-points): 24 s on 16 vCPUs (Intel Xeon).", "r²SCAN+rVV10 single point (16 atoms, 72 k-points): 38 s on 16 vCPUs (Intel Xeon).", "Together these used 17 vCPU-minutes."]}}